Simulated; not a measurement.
{"formula": "Cd2SnGeP4", "space_group": "I-4", "property": "point defect", "of": {"defect": "Al on Sn's site"}, "method": {"name": "HSE06 supercell at one k-point, with the atoms held where r²SCAN left them after a search in PBEsol, and corrected for its size", "program": "VASP 6.6.1, with our DFT code for the band gap and the permittivities, and pydefect 0.10.1 for the correction", "known_error": "Only two deep acceptors' levels were checked, which were 0.06 and 0.13 eV deeper than measured."}, "notes": ["Charges from +1 to −1 were calculated, in a supercell of 48 atoms whose images lie 10.8 Å apart. There, at one mean-value k-point, away from Γ, VASP relaxed ten defect structures with PBEsol, and then, with r²SCAN, the best at each charge that the defect held. A relaxation stops, often at its first step in the second functional, once it is predicted to gain under 4 meV more in the first or 8 meV in the second, and that gain is counted. One that runs out of steps may have up to 50 meV left. The size correction (after Kumagai and Oba) uses a static permittivity of 13.4.", "VASP then ran HSE06 on three of the defect's structures and on the perfect cell, with the atoms held. Those are the states that were stable in r²SCAN or might become so, and the hybrid hasn't tested any other charge. The valence-band top is the perfect cell's highest level, moved by r²SCAN's step from its k-point to the true top, and the gap of 1.4 eV is HSE06's by our DFT code. These values leave out spin–orbit coupling, which hardly changes the ground state's gap.", "This Al has no valence electron left to give once the defect's charge is −1, so at +1 the further holes are on the host's atoms. Only the nearest neighbours are listed, so longer bonds may be left out."], "caution": "Some of these results are doubtful; see the notes after them.", "structure": {"cell": {"a": 5.845, "c": 11.227}, "sites": [["Cd", "2a", 0, 0, 0], ["Cd", "2c", 0, 0.5, 0.25], ["Sn", "2b", 0, 0, 0.5], ["Ge", "2d", 0, 0.5, 0.75], ["P", "8g", 0.2293, 0.2649, 0.6309]], "relaxed_in": "r²SCAN", "starting_structure": "a calculated one from the Open Quantum Materials Database"}, "values": {"host_band_gap_eV": 1.4, "stable_charges": [1, -1], "further_charges_may_be_stable": true, "transition_levels": [{"charges": "+1/-1", "above_valence_band_eV": 0.03, "below_conduction_band_eV": 1.37}]}, "ground_state": {"method": "r²SCAN", "program": "our DFT code", "energy_above_hull_meV_per_atom": 4, "magnetic_order": "none"}, "notes_on_the_results": {"notes": ["As the Fermi level rises through the gap, the defect's charge goes from +1 to −1. (+1/−1) lies 0.03 eV above the valence-band top and 1.37 eV below the conduction-band bottom. It takes more than one electron at once, but there the charge 0 lies 0.00 eV higher by a hydrogen-like estimate, so near that a negative U isn't shown.", "Counting from the valence-band top, the study from r²SCAN's energies, in the same gap, has (0/−1) shallow, about 0.029 eV from the valence-band top by a hydrogen-like model.", "At a charge of −1, it has 4 P at 2.37 Å, where Sn had 4 P at 2.52 Å. At a charge of +1, it has 4 P at 2.30 to 2.39 Å, where Sn had 4 P at 2.52 Å, and lies 0.4 Å off the site, and 2 P atoms have moved 0.9 to 1.0 Å off their sites, and two P have formed a bond of 2.23 Å.", "In HSE06 some of the charge is in a band at a charge of 0, so that state is left out.", "A charge of 0 came out stable in r²SCAN, and here its energy is only an estimate, so the level that skips it may be false.", "The level (+1/−1) lies so near the valence-band top that the charge +1 may not be stable.", "The remaining notes are on the crystal's structure and ground state.", "At its size, the gap in r²SCAN is typically 20 to 40% too narrow, by our tests, and can be under half the real one."]}, "run_times": {"this_property": ["Our DFT code, r²SCAN single point (8 atoms, 4×4×4 k-mesh): 6 s on 4 vCPUs (Intel Xeon 6975P-C).", "Our DFT code, HSE06 single point with band energies (8 atoms, 75 k-points, bands at 3 k-points): 63 s on 16 vCPUs (AMD EPYC).", "Our DFT code, r²SCAN single point with band energies (8 atoms, 5×5×5 k-mesh, bands at 4 k-points): 11 s on 4 vCPUs (AMD EPYC).", "Our DFT code, r²SCAN DFPT Γ-point phonons, permittivity and Born charges with their ground state (8 atoms, 128 k-points, further k-points of its own for the field's response): 97 s on 16 vCPUs (AMD EPYC).", "pydefect, finite-size charge corrections, 11 runs: 2 s each on 4 vCPUs (Intel Xeon), summing to 22 s.", "Its runs, timed or not, include those on the perfect crystal, and the semilocal search for the defect's structures."]}}